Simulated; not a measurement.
{"formula": "Sc4MgCu2Au", "space_group": "R-3m", "property": "plasma frequency and Fermi velocity", "method": {"name": "r²SCAN", "program": "The DFT code and BoltzTraP2 26.3.1", "known_error": "In our tests on 28 metals, its plasma frequencies missed the measured ones by 13% in the median and were mostly too high, most of all in the magnets Fe and FeSn, at 1.7 and 2.6 times the measured."}, "notes": ["BoltzTraP2 interpolated the bands from 1030 irreducible k-points. The sums over the Fermi surface are at 300 K, without spin–orbit coupling. The plasma frequency is Drude's, unscreened. All electrons are taken to have one mean free path λ, which isn't calculated. Correlations that make electrons heavier are left out."], "structure": {"cell": {"a": 4.735, "c": 23.517}, "sites": [["Sc", "6c", 0, 0, 0.1285], ["Sc", "6c", 0, 0, 0.3807], ["Mg", "3a", 0, 0, 0], ["Cu", "6c", 0, 0, 0.2622], ["Au", "3b", 0, 0, 0.5]], "relaxed_in": "r²SCAN", "starting_structure": "a calculated one from the Alexandria database"}, "values": {"plasma_frequency_eV": 3.77, "rms_fermi_velocity_1e5_m_per_s": 3.55, "resistivity_times_mean_free_path_1e-16_ohm_m2": 13.2, "lowest_plasma_frequency_eV": 3.39, "highest_plasma_frequency_eV": 3.94, "resistivity_times_mean_free_path_along_best_axis_1e-16_ohm_m2": 12.2, "resistivity_times_mean_free_path_along_worst_axis_1e-16_ohm_m2": 15.6}, "ground_state": {"method": "r²SCAN", "program": "dft", "energy_above_hull_meV_per_atom": 74, "magnetic_order": "none"}, "notes_on_the_results": {"notes": ["The plasma frequency is 3.94 eV in the ab plane and 3.39 along c, with a root mean square of 3.77. On their own k-mesh, these sums have 0.82 states per eV and atom at the Fermi level.", "The resistivity times λ is 12.2 × 10⁻¹⁶ Ω m² in the ab plane and 15.6 along c, with a harmonic mean of 13.2."]}, "run_times": {"this_property": ["r²SCAN single point with band energies, 2 runs (8 atoms, 338 k-points): 9 s (bands at 58 k-points) and 13 s (bands at 144 k-points) on 4 vCPUs (AMD EPYC).", "r²SCAN single point with band energies, 5 runs (8 atoms, 338 k-points): from 12 s (bands at 320 k-points) to 25 s (bands at 1,030 k-points) on 16 vCPUs, summing to 82 s.", "BoltzTraP2, band interpolation and Boltzmann transport, 4 runs (8 atoms, 7 bands): from 4 s (58 irreducible k-points) to 9 s (1,030 irreducible k-points) on 4 vCPUs (Intel Xeon), summing to 22 s.", "Together these used 25 vCPU-minutes."]}}